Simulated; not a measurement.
{"formula": "NbNi2Zn", "space_group": "Pmmn", "property": "magnetic moments under pressure", "method": {"name": "r²SCAN, from cells of slightly less and more volume with the shape and atoms relaxed, at 0 K", "program": "dft", "known_error": "In our tests of r²SCAN on three strongly magnetic metals, the net moment's fall with pressure was within 12% of the measured one in two of them, but three times too small in YFe₂, and in 29 crystals whose d ln m/d ln V was 1 or more, another meta-GGA found no magnetic order in half, and typically differed by a factor of two in the rest."}, "caution": "The crystal's structure or ground state is in some doubt; see the notes after the results.", "values": {"log_moment_slope_with_log_volume": 1.62, "hydrostatic_bulk_modulus_GPa": 192}, "structure": {"origin_choice": 2, "cell": {"a": 4.29, "b": 5.557, "c": 4.33}, "sites": [["Nb", "2a", 0.25, 0.25, 0.2036], ["Ni", "4e", 0.25, 0.4988, 0.6967], ["Zn", "2b", 0.25, 0.75, 0.218]], "relaxed_in": "r²SCAN", "starting_structure": "a calculated one from the Alexandria database"}, "ground_state": {"method": "r²SCAN", "program": "dft", "energy_above_hull_meV_per_atom": 35, "magnetic_order": "ferromagnetic"}, "notes_on_the_results": {"notes": ["With 2% less and more volume (steps of 0.02 in ln V), and the shape and atoms relaxed, in the same magnetic order, the pressure changes by +4.01 and −3.66 GPa, which is a bulk modulus of 192 GPa. Each 1% of volume changes a by 0.32%, b by 0.40% and c by 0.28%.", "The integral of the spin density's size, which is 0.20 μB per atom, changes by −3.28% when squeezed and by +3.22% when stretched, so d ln m/d ln V is 1.62. The net moment changes by −0.024 and +0.024 μB per formula unit.", "The remaining notes are on the crystal's structure and ground state.", "DFT often gives a metal weak moments that the real one lacks, so this one's may not be real."]}, "run_times": {"this_property": ["r²SCAN relaxation in a fixed cell, 8 runs (8 atoms, 864 k-points, spin-polarised): from 10 s (2 steps) to 33 s (3 steps) on 16 vCPUs, summing to 2.7 min."]}}